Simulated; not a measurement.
{"formula": "CaMgCuGe2", "space_group": "I-4m2", "property": "Bader charges", "method": {"name": "r²SCAN, with Bader's analysis of the density", "program": "our DFT code", "known_error": "In our tests on over 100 crystals, our DFT code's and VASP's mean charges of an element differed by 0.01 e in the median, and by about 0.3 e at most, in perchlorates, where our DFT code's match a calculation with all the electrons."}, "notes": ["A Bader charge is not an oxidation state: in a salt it's usually smaller, and in an alloy it also counts how the atoms share the space.", "Our own script averages the atoms' charges, and gives any maximum of the density on a bond between two like atoms of a non-metal or metalloid to those atoms.", "Electrons between the atoms, as in an electride, count as an atom's unless the density has a maximum there."], "values": {"mean_charges_e": {"Ca": 1.41, "Mg": 1.56, "Cu": -0.32, "Ge": -1.32}, "mean_basin_volumes_Å3": {"Ca": 14.3, "Mg": 6.1, "Cu": 18.6, "Ge": 28.7}}, "structure": {"cell": {"a": 4.188, "c": 11.012}, "sites": [["Ca", "2a", 0, 0, 0], ["Mg", "2c", 0, 0.5, 0.25], ["Cu", "2d", 0, 0.5, 0.75], ["Ge", "4e", 0, 0, 0.3887]], "relaxed_in": "r²SCAN", "starting_structure": "a calculated one from the Alexandria database"}, "ground_state": {"method": "r²SCAN", "program": "our DFT code", "energy_above_hull_meV_per_atom": 34, "magnetic_order": "none"}, "run_times": {"this_property": ["Our DFT code, r²SCAN single point with Bader charges (5 atoms, 864 k-points): 18 s on 4 vCPUs (AMD EPYC)."]}}